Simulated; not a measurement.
{"formula": "InGaSnO5", "space_group": "P2/m", "property": "orbital make-up of the electronic states", "method": {"name": "r²SCAN, with Löwdin's projections of the states", "program": "our DFT code", "known_error": "In our tests on 61 crystals, our DFT code and VASP agreed within 0.05 eV on a centre and 1 point on a share nine times in ten, but another choice of orbitals often changes a share by 10 to 60% of itself, and typically moves a centre by 0.1 eV, or by 0.3 for an early metal's d and 0.7 for a metal's p."}, "notes": ["Our DFT code projects the states on free atoms' orbitals, made orthogonal by Löwdin's method, and our own script averages over energy, so counts and shares are approximate.", "A shell's centre is the mean energy of the middle 80% of its filled states, over all its element's atoms, and its marks are the means around their 10% and 90% points. Its count includes its share of the bonds, so a formally empty shell has one too.", "What a shell has below the lowest energy that is counted, as in the 2s bands of N, O and F, is left out, so its count can be short.", "Energies are from the valence-band top, and states are counted down to −12 eV, or −17 for In 5s, Ga 4s and Sn 5s. A shell may have gaps between its marks, so its centre is a mean and needn't be a level. Weight in a distant band can pull a mark far out, and the centre too.", "The shares of the highest filled and the lowest empty state are means over any states that are degenerate with them. Those within 0.3 eV can differ, since a flatter band nearby can outweigh that state.", "The rest of the states lies in shells that aren't named, such as most elements' outer s, or in no orbital, as between the atoms.", "These states are calculated without spin–orbit coupling, which would split In 5p and Sn 5p.", "The remaining notes are on the crystal's structure and ground state.", "The gap of an oxide of Zn, Cd, In or tetravalent Sn in r²SCAN is often half the real one."], "structure": {"cell": {"a": 10.911, "b": 3.216, "c": 11.845, "beta": 99.16}, "sites": [["In", "2m", 0.3819, 0, 0.3299], ["In", "2n", 0.3031, 0.5, 0.0766], ["Ga", "2m", 0.4008, 0, 0.8483], ["Ga", "2n", 0.0853, 0.5, 0.2645], ["Sn", "1a", 0, 0, 0], ["Sn", "1c", 0, 0, 0.5], ["Sn", "2n", 0.3095, 0.5, 0.5926], ["O", "2m", 0.0482, 0, 0.334], ["O", "2m", 0.1852, 0, 0.0271], ["O", "2m", 0.3012, 0, 0.706], ["O", "2m", 0.3091, 0, 0.4845], ["O", "2m", 0.4273, 0, 0.1503], ["O", "2n", 0.0035, 0.5, 0.1156], ["O", "2n", 0.1156, 0.5, 0.548], ["O", "2n", 0.2538, 0.5, 0.2567], ["O", "2n", 0.3721, 0.5, 0.9164], ["O", "2n", 0.4953, 0.5, 0.636]], "relaxed_in": "r²SCAN", "starting_structure": "a calculated one from the Materials Project"}, "values": {"filled_shells": {"In 5s": {"electrons_per_atom": 0.5, "centre_eV": -4.62, "lower_mark_eV": -7.8, "upper_mark_eV": -2.8}, "In 5p": {"electrons_per_atom": 0.7, "centre_eV": -2.8, "lower_mark_eV": -4.8, "upper_mark_eV": -1.2}, "Ga 4s": {"electrons_per_atom": 0.5, "centre_eV": -5.61, "lower_mark_eV": -7.6, "upper_mark_eV": -3.7}, "Ga 4p": {"electrons_per_atom": 0.7, "centre_eV": -3.31, "lower_mark_eV": -5.3, "upper_mark_eV": -1.7}, "Sn 5s": {"electrons_per_atom": 0.7, "centre_eV": -6.33, "lower_mark_eV": -7.9, "upper_mark_eV": -4.2}, "Sn 5p": {"electrons_per_atom": 0.9, "centre_eV": -3.61, "lower_mark_eV": -5.3, "upper_mark_eV": -2.0}, "O 2p": {"electrons_per_atom": 5.0, "centre_eV": -2.16, "lower_mark_eV": -5.2, "upper_mark_eV": -0.4}}, "shares_within_0.3_eV_of_the_valence_band_top_percent": {"O 2p": 96, "the rest": 3}, "shares_within_0.3_eV_of_the_conduction_band_bottom_percent": {"Sn 5s": 27, "Ga 4s": 17, "In 5s": 17, "O 2p": 9, "In 5p": 1, "Sn 5p": 1, "Ga 4p": 1, "the rest": 27}, "shares_of_the_highest_filled_state_percent": {"O 2p": 98, "the rest": 1}, "shares_of_the_lowest_empty_state_percent": {"Sn 5s": 28, "In 5s": 19, "Ga 4s": 19, "O 2p": 4, "the rest": 28}}, "ground_state": {"method": "r²SCAN", "program": "our DFT code", "energy_above_hull_meV_per_atom": 15, "magnetic_order": "none"}, "run_times": {"this_property": ["Our DFT code, r²SCAN single point with density of states (32 atoms, 72 k-points, 510-point k-mesh for the density of states): 64 s on 16 vCPUs (AMD EPYC)."]}}